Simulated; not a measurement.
{"formula": "CaCr2O7", "space_group": "P2_1", "property": "refractive index and optical absorption", "method": {"name": "r²SCAN by independent particles, moved to HSE06's gap, without excitons, local fields, phonons or spin–orbit coupling", "program": "dft", "known_error": "In our tests on 54 crystals with direct gaps over 1.2 eV, it missed the refractive index measured below the gap by 3% on average, while Abbe numbers were about a quarter too high, and absorption near the edge was often only half the measured."}, "notes": ["The chromate ion also absorbs light below this gap, by an excitation within the ion, so the gap is no edge of absorption. The onsets and the Abbe number are then too high, and the index too low.", "The onsets share the error of HSE06's gap. We have no test on chromates, and in our tests on 35 oxides of other early transition metals with wide gaps, HSE06 lay 1.0 eV above the measured edge of absorption on average.", "Coordinates of k are in the reciprocal axes of the conventional cell.", "The remaining notes are on the crystal's structure and ground state.", "In a chromate or an alkali metal's vanadate, the gap in r²SCAN can be too wide, as four were by 15 to 23% in our tests."], "caution": "The crystal's structure or ground state is in some doubt; see the notes after the results.", "values": {"refractive_index_at_long_wavelengths": 1.92, "electronic_permittivity": 3.7, "refractive_index_at_589_nm": 2.0, "refractive_index_at_589_nm_by_polarisation": {"at 26° from c": 1.98, "along b": 2.0, "at 11° from a": 2.02}, "birefringence_at_long_wavelengths": 0.043, "birefringence_at_589_nm": 0.037, "abbe_number": 16, "onset_of_direct_absorption_at_1_per_μm_eV": 3.75, "onset_above_band_gap_eV": 0.03, "onset_of_direct_absorption_at_10_per_μm_eV": 4.21, "direct_absorption_at_589_nm_per_μm": 0, "efficiency_of_an_ideal_solar_cell_0.5_μm_thick_by_direct_absorption_percent": 0.4}, "structure": {"cell": {"a": 7.214, "b": 7.249, "c": 6.744, "beta": 104.86}, "sites": [["Ca", "2a", 0.0325, 0, 0.1294], ["Cr", "2a", 0.0872, 0.502, 0.3526], ["Cr", "2a", 0.4291, 0.587, 0.7512], ["O", "2a", 0.0364, 0.6785, 0.1978], ["O", "2a", 0.0466, 0.9976, 0.492], ["O", "2a", 0.2919, 0.5148, 0.8904], ["O", "2a", 0.052, 0.3227, 0.2019], ["O", "2a", 0.32, 0.51, 0.4936], ["O", "2a", 0.435, 0.8035, 0.7506], ["O", "2a", 0.3572, 1.0007, 0.1752]], "relaxed_in": "r²SCAN", "starting_structure": "a calculated one from the Materials Project"}, "ground_state": {"method": "r²SCAN", "program": "dft", "energy_above_hull_meV_per_atom": 41, "magnetic_order": "none"}, "notes_on_the_results": {"notes": ["Every transition is moved up by 1.19 eV, which makes the least direct gap 3.74 eV, as in HSE06. That is also its band gap, to within 0.02 eV.", "The transition across r²SCAN's least direct gap, at the zone-boundary point k = (0, 0, 0.5), is weak: its Kane energy 2|p|²/m is 0.01 eV, as a mean over polarisations. No transition at that point up to 3.0 eV higher has a mean Kane energy of 1 eV.", "The polarisations' onsets lie close together: their spread, from where one reaches 1 per μm to where all do, is 0.07 eV.", "Up to 11 eV, the mean ε₂, smoothed by 0.1 eV, has 8 peaks, of which the lowest in energy and the most prominent are 4.5 at 4.4 eV, 5.1 at 4.9 eV, 4.5 at 7.0 eV and 4.5 at 8.6 eV.", "The remaining notes are on the crystal's structure and ground state.", "The crystal's relaxation moved far from the starting structure."]}, "run_times": {"this_property": ["HSE06 single point with band energies (20 atoms, 30 k-points, bands at 7 k-points): 59 s on 16 vCPUs (Intel Xeon).", "r²SCAN single point with independent-particle optics (20 atoms, 48 k-points, 179 bands, k·p interpolation between the k-points): 72 s on 4 vCPUs (Intel Xeon).", "r²SCAN single point with independent-particle optics (20 atoms, 48 k-points, 1 k-point for the optics, 64 empty bands): 83 s on 4 vCPUs (Intel Xeon).", "Together these used 26 vCPU-minutes."]}}